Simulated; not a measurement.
{"formula": "NaAlGe", "space_group": "P4/nmm", "property": "relaxed structure and ground state", "method": {"name": "HSEsol", "program": "dft", "in_general": "The crystal is relaxed with density functional theory in a plane-wave PAW code, using HSEsol, a hybrid of PBEsol with a quarter of exact exchange at short range, with spin. DFT starts from a learned potential's guess (PET-MAD or PET-OMat) where that lies near the starting structure, and from the starting structure too where the guess goes far. A few collinear magnetic orders are tried wherever a moment survives, and the relaxation keeps the starting symmetry unless such an order lowers it. All this is at 0 K, for perfectly ordered crystals, without zero-point energy, spin–orbit coupling, a Hubbard U or long-range dispersion forces. Here r²SCAN relaxes each crystal first and searches its magnetic orders. HSEsol then relaxes it again on a coarser k-mesh, and its energy is corrected to the usual mesh by the change that r²SCAN shows between the two. In HSE06, where we tested it, that leaves an error of about 2 meV per atom in an insulator, and up to 20 in a metal. Where both functionals give a crystal no moments and a gap of over 0.15 eV, and r²SCAN shows that the coarser mesh displaces its structure, that is corrected in the same way.", "caveats": ["HSEsol keeps HSE06's screening length, which HSE06's authors chose partly by its agreement with 13 solids' measured band gaps."]}, "notes": ["HSEsol began from r²SCAN's result, and ran on a coarser k-mesh. Its energy is corrected to the usual mesh by the change that r²SCAN shows between the two, which in a metal leaves it uncertain by 5 to 20 meV per atom."], "structure": {"origin_choice": 2, "cell": {"a": 4.137, "c": 7.323}, "sites": [["Na", "2c", 0.25, 0.25, 0.3624], ["Al", "2a", 0.75, 0.25, 0], ["Ge", "2c", 0.25, 0.25, 0.7875]], "relaxed_in": "HSEsol", "starting_structure": "a measured one from the Crystallography Open Database", "before_relaxation": {"space_group": "P4/nmm", "origin_choice": 2, "cell": {"a": 4.164, "c": 7.427}, "sites": [["Na", "2c", 0.25, 0.25, 0.382], ["Al", "2a", 0.75, 0.25, 0], ["Ge", "2c", 0.25, 0.25, 0.783]]}}, "values": {"volume_Å3_per_atom": 20.89, "density_g_per_cm3": 3.25, "formation_energy_eV_per_atom": -0.222, "band_gap_eV": 0.0, "magnetic_order": "none"}, "measured": ["Measured at an unlisted temperature: a = 4.164 Å and c = 7.427 Å (Zeitschrift für Naturforschung B 34, 352, 1979; COD 7221266). The relaxed volume is 2.7% smaller. In the measured cell, the relaxed fractional coordinates put every atom within 0.15 Å of its measured place. One Na atom's 4 nearest Al in the measured crystal lie at a mean of 3.52 Å, and in the relaxed one the same atoms lie at a mean of 3.36 Å. One Na atom's 4 nearest Na in the measured crystal lie at a mean of 3.43 Å, and in the relaxed one the same atoms lie at a mean of 3.55 Å. Either the calculation or the measurement may be at fault, since published coordinates are often much less sure than the cell."], "notes_on_the_results": {"notes": ["Relaxed NaAlGe: space group P4/nmm, 6 atoms in the primitive cell, 20.89 Å³ per atom, 3.25 g/cm³", "Neighbours: Na has 5 Ge (1 at 3.11 and 4 at 3.12 Å), 4 Al at 3.36 Å and 4 Na at 3.55 Å. Al has 4 Ge at 2.59 Å, 4 Al at 2.93 Å and 4 Na at 3.36 Å. Ge has 4 Al at 2.59 Å and 5 Na (1 at 3.11 and 4 at 3.12 Å).", "DFT ends in this structure both from the starting structure and from a learned potential's guess. Those two relaxations were in r²SCAN, from whose result HSEsol went on.", "Formation energy: −0.222 eV per atom, from bcc Na (space group Im-3m), fcc Al (space group Fm-3m) and Ge (space group Fd-3m).", "Magnetism: no moments.", "r²SCAN had relaxed the crystal to 21.06 Å³ per atom.", "Band gap (HSEsol): none, or under 0.05 eV. The band edges aren't followed once the gap has closed, so how far the bands overlap or have crossed is unknown."]}, "run_times": {"this_calculation": ["r²SCAN single point, 7 runs (6 atoms): from 6 s (294 k-points, light settings) to 10 s (720 k-points) on 4 vCPUs (AMD EPYC), summing to 56 s.", "r²SCAN relaxation, 2 runs (6 atoms): 10 s (128 k-points, 4 steps) and 14 s (294 k-points, 6 steps) on 4 vCPUs (Intel Xeon).", "HSEsol relaxation (6 atoms, 108 k-points, 4 steps): 44 s on 16 vCPUs (AMD EPYC).", "Together these used 17 vCPU-minutes."]}}